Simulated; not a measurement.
{"formula": "MnAl5", "space_group": "I4/mcm", "property": "relaxed structure and formation energy", "method": {"name": "r²SCAN", "program": "dft", "known_error": "On magnetic metals in our tests, it missed measured formation enthalpies by 0.08 eV per atom and volumes by 2% on average. Its competing phases and elements may have used any of our builds. Put on one zero, their energies agreed within 0.13 meV per atom in nine of ten, but about one magnetic run in fifty ended in another state."}, "notes": ["A learned potential took the relaxation's first steps, and DFT finished it. No distortion of lower symmetry was looked for, except any that an order of spins or orbitals brings, so the crystal may be unstable against one.", "The hull is built from a list of measured and predicted phases of these elements, in the same method. Most of those were relaxed by a learned potential and then loosely by DFT, which in a few left the potential's cell as it was.", "In our tests the cohesive energies of 22 transition metals missed by 0.4 eV per atom on average, and a compound carries its elements' errors in proportion.", "The states at the Fermi level are averaged over about 0.1 eV.", "A label such as Al1 counts that element's sites, in the structure's order.", "The formation energy is relative to antiferromagnetic δ-Mn (lower in r²SCAN than its usual form) and fcc Al.", "Our list of phases has no other structure of this formula, so none was compared.", "r²SCAN can give a metal moments that are too large, or that the real one lacks, and can choose the wrong order."], "values": {"formation_energy_eV_per_atom": -0.065, "energy_above_hull_meV_per_atom": 89, "cohesive_energy_eV_per_atom": 3.6, "band_gap_eV": 0.0, "states_at_fermi_level_per_eV_per_atom": 0.46, "unenhanced_sommerfeld_coefficient_mJ_per_K2_per_mol_of_atoms": 1.09, "density_g_per_cm3": 3.22, "volume_Å3_per_atom": 16.32, "magnetic_order": "antiferromagnetic", "kind_of_order_is_decided_in_this_method": true, "net_moment_μB_per_formula_unit": 0.0, "dimensions_of_bonding": 3, "is_polar": false, "nearest_neighbours_Å": {"Mn–Al": 2.46}, "neighbours": {"Mn": "10 Al (2 at 2.46 and 8 at 2.59 Å)", "Al1": "2 Mn at 2.46 Å (180° apart) and 8 Al at 2.76 Å", "Al2": "2 Mn at 2.59 Å and 7 Al at 2.63 to 2.90 Å"}, "lowest_mixture_of_other_formulas": [{"formula": "Mn3Al10", "space_group": "P6_3/mmc", "share_of_atoms": 0.722, "formation_energy_eV_per_atom": -0.214, "structure_is_from": "the Materials Project"}, {"formula": "Al", "share_of_atoms": 0.278}], "energy_above_that_mixture_meV_per_atom": 89}, "structure": {"cell": {"a": 6.303, "c": 9.858}, "sites": [["Mn", "4a", 0, 0, 0.25], ["Al", "4c", 0, 0, 0], ["Al", "16l", 0.1601, 0.6601, 0.1445]], "relaxed_in": "r²SCAN", "before_relaxation": {"source": "a calculated one from the Alexandria database", "space_group": "I4/mcm", "cell": {"a": 6.317, "c": 9.76}, "sites": [["Mn", "4a", 0, 0, 0.25], ["Al", "4c", 0, 0, 0], ["Al", "16l", 0.1585, 0.6585, 0.1463]]}}, "run_times": {"relaxation_and_ground_state": ["The learned potential PET-OMat, first guess at the structure, which DFT may not use (12 atoms): 6 s on 4 vCPUs (Intel Xeon).", "r²SCAN single point, 7 runs (12 atoms): from 8 s (75 k-points, spin-polarised) to 19 s (144 k-points, spin-polarised, light settings) on 4 vCPUs (AMD EPYC), summing to 80 s.", "r²SCAN single point, 10 runs (spin-polarised): from 7 s (24 atoms, 100 k-points, light settings) to 15 s (24 atoms, 108 k-points, light settings) on 16 vCPUs (AMD EPYC), summing to 96 s.", "r²SCAN relaxation, 2 runs (spin-polarised, 5 steps): 9 s (12 atoms, 200 k-points) and 16 s (24 atoms, 100 k-points) on 16 vCPUs (AMD EPYC).", "r²SCAN single point with band energies (24 atoms, 216 k-points, bands at 65 k-points, spin-polarised): 24 s on 16 vCPUs (AMD EPYC).", "Together these used 44 vCPU-minutes."]}}